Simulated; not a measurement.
{"material": "amorphous Hf₅₃Al₃₉Ti₈ oxide", "nominal_atomic_percent": {"Al": 13.9, "Hf": 18.89, "O": 64.35, "Ti": 2.85}, "how_its_cells_were_made": "The learned potential PET-MAD-S 1.6 cooled 6 melts of about 100 atoms (starting temperature 4200 to 4500 K) at 92 to 98 K/ps, with its pressure corrected to DFT's, to 45% of their starting temperature, and then to 300 K in a few ps. VASP, in r²SCAN+rVV10 without spin, then relaxed each glass's atoms and volume at 0 K. Springs kept the hot anions from pairing. So fast a quench leaves more disorder than a real glass has, and the composition may really crystallise or unmix.", "cell": "Number 3 of 6. One cell's values scatter about the glass's.", "atoms_in_the_cell": {"Al": 14, "Hf": 19, "O": 65, "Ti": 3}, "structure": {"method": "A learned potential's quench, last relaxed in r²SCAN+rVV10 by our DFT code.", "cubic_cell_side_angstrom": 10.54, "positions_angstrom": {"Al": [[6.0, 0.23, 4.95], [7.77, 0.29, 0.85], [1.11, 9.55, 1.87], [9.01, 8.39, 1.37], [0.54, 7.59, 9.65], [8.61, 5.84, 0.5], [5.82, 4.18, 0.08], [7.41, 7.69, 6.14], [9.96, 6.35, 6.13], [5.59, 9.61, 7.28], [0.06, 4.08, 8.85], [3.34, 9.72, 4.61], [9.59, 5.63, 2.95], [9.75, 2.85, 1.37]], "Hf": [[7.77, 4.52, 8.48], [0.19, 9.48, 6.56], [5.51, 1.22, 9.66], [2.84, 7.48, 6.71], [5.64, 8.72, 1.75], [8.57, 9.54, 4.05], [2.85, 5.36, 9.77], [1.83, 4.15, 2.63], [8.53, 9.31, 9.06], [7.38, 4.76, 5.32], [5.69, 7.21, 9.11], [3.64, 0.61, 2.03], [6.77, 2.33, 2.78], [0.51, 1.82, 4.73], [4.57, 6.24, 4.29], [8.36, 1.73, 6.89], [4.87, 3.87, 7.49], [2.94, 0.98, 6.93], [1.95, 2.12, 10.16]], "O": [[9.18, 10.53, 7.53], [2.24, 9.54, 6.28], [0.04, 2.73, 10.38], [7.54, 0.72, 4.08], [2.33, 9.78, 3.1], [1.72, 0.5, 1.0], [2.29, 3.99, 0.67], [2.35, 8.14, 8.71], [0.93, 1.22, 6.65], [6.63, 3.06, 9.45], [9.27, 5.0, 9.61], [9.1, 8.17, 5.63], [8.33, 6.03, 6.95], [4.52, 10.32, 5.98], [5.35, 1.93, 4.3], [4.77, 9.99, 8.87], [6.81, 9.09, 5.14], [5.19, 7.06, 2.6], [6.66, 8.36, 10.5], [0.79, 7.47, 6.34], [4.75, 7.93, 7.4], [9.22, 3.07, 8.1], [1.58, 3.6, 4.76], [9.34, 7.44, 10.38], [10.14, 9.01, 2.6], [3.3, 3.06, 6.36], [10.33, 8.62, 8.41], [7.49, 3.89, 3.63], [1.36, 8.57, 0.39], [8.39, 1.77, 1.6], [7.1, 8.44, 7.79], [5.15, 4.44, 5.38], [6.65, 0.56, 6.76], [2.77, 1.13, 4.84], [4.86, 10.04, 3.41], [3.96, 9.39, 0.82], [2.2, 0.44, 8.88], [2.68, 5.82, 5.46], [0.77, 5.76, 2.71], [9.2, 9.9, 0.34], [4.17, 6.76, 10.25], [4.41, 4.08, 9.57], [8.56, 6.81, 2.1], [6.49, 6.54, 5.1], [7.38, 0.42, 9.6], [7.61, 9.34, 2.19], [4.53, 1.92, 8.02], [6.93, 5.57, 10.34], [3.7, 7.96, 4.88], [0.28, 4.96, 7.03], [3.65, 4.66, 3.37], [0.36, 2.61, 2.71], [5.73, 3.44, 1.59], [10.21, 10.45, 4.78], [1.76, 3.45, 8.57], [9.18, 4.49, 1.6], [6.01, 5.54, 7.97], [3.13, 2.38, 2.77], [6.96, 3.39, 6.83], [0.98, 5.91, 9.49], [6.0, 0.65, 1.27], [3.86, 1.59, 0.21], [9.31, 2.49, 5.35], [3.24, 5.45, 7.72], [9.29, 5.56, 4.67]], "Ti": [[1.94, 4.48, 6.45], [2.81, 9.47, 9.84], [3.83, 2.97, 4.44]]}}, "density": {"method": "The volume that VASP's r²SCAN+rVV10 gave after the learned potential's quench.", "known_error": "It was 4% from the measured density (root mean square) in 45 oxide glasses and dense films.", "g_per_cm3": 7.02}, "thermal_conductivity": {"method": "Calculated by the harmonic theory of Allen and Feldman, in r²SCAN+rVV10 without spin, by our plane-wave PAW DFT code. That relaxed the cell's atoms again at its volume, to 0.003 eV/Å, and found its force constants by perturbation theory, at 500 eV and Γ. They were interpolated to 4×4×4 wavevectors, with the long-ranged forces of the Born charges. A mode's diffusivity sums its couplings to the others by the heat flux, and we gave that sum's delta function a Gaussian's standard deviation of 1.3 meV, which is four spacings of the lower half of the modes. The modes have Bose–Einstein statistics, and the structure is frozen at every temperature. Anharmonicity, the long free paths of sound waves, any electrons' heat and a film's interfaces are left out.", "known_error": "It usually reads low, and it failed its check on films. For about 55 bulk oxide glasses at room temperature, it gave a median 0.8 of the measured value, and 0.65 to 1.1 for eight in ten. About a quarter of those were measured as diffusivities, which we multiplied by our own heat capacities. For 19 oxide and nitride films the median was 0.8 too, but that range was 0.5 to 1.6, and it predicted the changes between one laboratory's films no better than assuming none. In–Zn and In–Ga–Zn oxides read 0.45 to 0.75, and no oxide of Hf or Zr could be checked. Other temperatures are nearly unchecked, and the cold values can be much lower still, as Si₃N₄'s was at 100 K.", "at_300_k_w_per_m_k": 0.904, "along_x_y_and_z_at_300_k_w_per_m_k": [0.924, 0.941, 0.849], "by_temperature_w_per_m_k": {"100 K": 0.38, "150 K": 0.562, "200 K": 0.709, "250 K": 0.821, "300 K": 0.904, "400 K": 1.01, "500 K": 1.07, "600 K": 1.11}}, "dielectric_response": {"method": "Perturbation theory in r²SCAN+rVV10 by our DFT code, on a shifted 2×2×2 mesh, with the ions' part from the harmonic modes at Γ. One soft mode can dominate that part in a cell.", "known_error": "These weren't themselves checked against measurements. In 356 oxide cells both constants were a median 2% above those of a method in VASP, whose static constant erred by about 25% against measured oxides. That one was 1.6 to 1.8 times too high for five of nine films with much La or Zr, and only 0.4 to 0.6 of the four highest measured constants, those of Nb₂O₅, SrTa₂O₆, LaLuO₃ and a bismuth borate.", "electronic_dielectric_constant": 3.95, "static_dielectric_constant": 16.5, "mean_born_charges_e": {"Al": 3.04, "Hf": 4.84, "O": -2.27, "Ti": 4.47}}, "run_times": ["r²SCAN+rVV10 relaxation, perturbation theory with a field and Allen–Feldman sums in our DFT code (101 atoms): 637 s on 16 vCPUs (AMD EPYC)."]}